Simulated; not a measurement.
{"formula": "InSn5", "space_group": "P-1", "property": "Bader charges", "method": {"name": "r²SCAN, with Bader's analysis of the density", "program": "our DFT code", "known_error": "In our tests on over 100 crystals, our DFT code's and VASP's mean charges of an element differed by 0.01 e in the median, and by about 0.3 e at most, in perchlorates, where our DFT code's match a calculation with all the electrons."}, "notes": ["A Bader charge is not an oxidation state: in a salt it's usually smaller, and in an alloy it also counts how the atoms share the space.", "Our own script averages the atoms' charges, and gives any maximum of the density on a bond between two like atoms of a non-metal or metalloid to those atoms.", "Electrons between the atoms, as in an electride, count as an atom's unless the density has a maximum there.", "The values leave out spin–orbit coupling.", "The remaining notes are on the crystal's structure and ground state.", "r²SCAN puts grey tin, the reference for Sn, about 0.1 eV per atom too far below white tin, the metal (against the real difference in Mehl et al., arXiv:2010.07168). So a metal's formation energy can be about 0.1 eV too high for each Sn atom, as our fit to measured intermetallics also finds, with a wide scatter. That changes its energy above the hull only where elemental Sn is a competing phase."], "caution": "The crystal's structure or ground state is in some doubt; see the notes after the results.", "values": {"mean_charges_e": {"In": 0.13, "Sn": -0.03}, "mean_basin_volumes_Å3": {"In": 25.4, "Sn": 27.7}}, "structure": {"cell": {"a": 3.232, "b": 8.227, "c": 6.868, "alpha": 111.54, "beta": 103.93, "gamma": 90.57}, "sites": [["In", "1d", 0.5, 0, 0], ["Sn", "1c", 0, 0.5, 0], ["Sn", "2i", 0.3342, 0.166, 0.6676], ["Sn", "2i", 0.8282, 0.6674, 0.6633]], "relaxed_in": "r²SCAN", "starting_structure": "a calculated one from the Alexandria database"}, "ground_state": {"method": "r²SCAN", "program": "our DFT code", "energy_above_hull_meV_per_atom": 104, "magnetic_order": "none"}, "notes_on_the_results": {"notes": ["The remaining notes are on the crystal's structure and ground state.", "The crystal's relaxation moved far from the starting structure."]}, "run_times": {"this_property": ["Our DFT code, r²SCAN single point with Bader charges (6 atoms, 546 k-points): 14 s on 16 vCPUs (AMD EPYC)."]}}